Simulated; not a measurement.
{"formula": "TiGe2O6", "space_group": "C2/c", "property": "band gap under pressure", "method": {"name": "r²SCAN, from cells of slightly less and more volume with the shape and atoms relaxed, at 0 K", "program": "dft", "known_error": "In our tests of r²SCAN on nine mostly stiff crystals without moments, the gap's dE/d ln V was on average 1.0 eV from the measured one and its dE/dP 7 meV per GPa, though a soft crystal's error per GPa can be many times that."}, "notes": ["The remaining notes are on the crystal's structure and ground state.", "In a wide-gap oxide of Ti, V, Nb, Ta, Mo or W, the gap in r²SCAN is typically 0 to 15% below the measured edge of absorption, by our tests."], "structure": {"cell": {"a": 9.968, "b": 8.891, "c": 5.554, "beta": 109.84}, "sites": [["Ti", "4e", 0, 0.1019, 0.25], ["Ge", "8f", 0.2049, 0.4139, 0.2571], ["O", "8f", 0.1076, 0.0681, 0.6252], ["O", "8f", 0.1345, 0.4768, 0.9442], ["O", "8f", 0.1418, 0.23, 0.2447]], "relaxed_in": "r²SCAN", "starting_structure": "a calculated one from the Materials Project"}, "values": {"gap_slope_with_pressure_meV_per_GPa": 16.4, "gap_slope_with_log_volume_eV": -1.56, "least_direct_gap_slope_with_log_volume_eV": -2.03, "hydrostatic_bulk_modulus_GPa": 95.4}, "ground_state": {"method": "r²SCAN", "program": "dft", "energy_above_hull_meV_per_atom": 51, "band_gap_eV": 3.81, "magnetic_order": "none"}, "notes_on_the_results": {"notes": ["With 2% less and more volume (steps of 0.02 in ln V), and the shape and atoms relaxed, the pressure changes by +1.98 and −1.84 GPa, which is a bulk modulus of 95.4 GPa. Each 1% of volume changes a by 0.33%, b by 0.35% and c by 0.33%, and the angles too.", "The r²SCAN gap changes by +31 meV when squeezed and by −31 meV when stretched, so dE/d ln V is −1.56 eV and dE/dP is 16.4 meV per GPa.", "The least direct gap changes by +41 meV when squeezed and by −40 meV when stretched, so its dE/d ln V is −2.03 eV and its dE/dP is 21.3 meV per GPa.", "The remaining notes are on the crystal's structure and ground state.", "The crystal's relaxation began in space group P2_1/c with 36 atoms in the primitive cell, and ended within 0.03 Å of the higher symmetry of space group C2/c."]}, "run_times": {"this_property": ["r²SCAN relaxation in a fixed cell, 9 runs (18 atoms, 168 k-points): from 13 s (2 steps) to 46 s (5 steps) on 16 vCPUs (Intel Xeon), summing to 3.9 min.", "r²SCAN single point with band energies, 3 runs (18 atoms, bands at 60 k-points): from 11 s to 14 s (both of those: 36 k-points) on 16 vCPUs (Intel Xeon), summing to 37 s.", "Together these used 72 vCPU-minutes."]}}